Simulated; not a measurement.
{"formula": "Ca6Pd2Ag", "space_group": "Immm", "property": "plasma frequency and Fermi velocity", "method": {"name": "r²SCAN", "program": "The DFT code and BoltzTraP2 26.3.1", "known_error": "In our tests on 28 metals, its plasma frequencies missed the measured ones by 13% in the median and were mostly too high, most of all in the magnets Fe and FeSn, at 1.7 and 2.6 times the measured."}, "notes": ["BoltzTraP2 interpolated the bands from 1245 irreducible k-points. The sums over the Fermi surface are at 300 K, without spin–orbit coupling. The plasma frequency is Drude's, unscreened. All electrons are taken to have one mean free path λ, which isn't calculated. Correlations that make electrons heavier are left out."], "structure": {"cell": {"a": 9.667, "b": 9.993, "c": 10.867}, "sites": [["Ca", "8l", 0, 0.3076, 0.2435], ["Ca", "8m", 0.1799, 0, 0.1592], ["Ca", "8n", 0.2862, 0.3249, 0], ["Pd", "4g", 0, 0.1939, 0], ["Pd", "4i", 0, 0, 0.372], ["Ag", "2b", 0, 0.5, 0.5], ["Ag", "2d", 0.5, 0, 0.5]], "relaxed_in": "r²SCAN", "starting_structure": "a calculated one from the Alexandria database"}, "values": {"plasma_frequency_eV": 2.84, "rms_fermi_velocity_1e5_m_per_s": 3.96, "resistivity_times_mean_free_path_1e-16_ohm_m2": 25.6, "lowest_plasma_frequency_eV": 2.82, "highest_plasma_frequency_eV": 2.89, "resistivity_times_mean_free_path_along_best_axis_1e-16_ohm_m2": 25.5, "resistivity_times_mean_free_path_along_worst_axis_1e-16_ohm_m2": 25.7}, "ground_state": {"method": "r²SCAN", "program": "dft", "energy_above_hull_meV_per_atom": 34, "magnetic_order": "none"}, "notes_on_the_results": {"notes": ["The plasma frequency is 2.89 eV along b, 2.83 along c and 2.82 along a, with a root mean square of 2.84. On their own k-mesh, these sums have 0.58 states per eV and atom at the Fermi level.", "The resistivity times λ is 25.5 × 10⁻¹⁶ Ω m² along b, 25.7 along a and 25.7 along c, with a harmonic mean of 25.6."]}, "run_times": {"this_property": ["r²SCAN single point with band energies, 10 runs (18 atoms, 96 k-points): from 11 s (bands at 74 k-points) to 93 s (bands at 216 k-points) on 16 vCPUs (AMD EPYC), summing to 7.7 min.", "BoltzTraP2, band interpolation and Boltzmann transport, 5 runs (18 atoms, 9 bands): from 3 s (38 irreducible k-points) to 10 s (1,245 irreducible k-points) on 4 vCPUs (AMD EPYC), summing to 23 s.", "Together these used 2.1 vCPU-hours."]}}